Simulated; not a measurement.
{"formula": "BaSrAu10", "space_group": "Pmmm", "property": "plasma frequency and Fermi velocity", "method": {"name": "r²SCAN", "program": "The DFT code and BoltzTraP2 26.3.1", "known_error": "In our tests on 28 metals, its plasma frequencies missed the measured ones by 13% in the median and were mostly too high, most of all in the magnets Fe and FeSn, at 1.7 and 2.6 times the measured."}, "notes": ["BoltzTraP2 interpolated the bands from 6450 irreducible k-points. The sums over the Fermi surface are at 300 K, without spin–orbit coupling. The plasma frequency is Drude's, unscreened. All electrons are taken to have one mean free path λ, which isn't calculated. Correlations that make electrons heavier are left out."], "structure": {"cell": {"a": 4.582, "b": 5.742, "c": 9.927}, "sites": [["Ba", "1a", 0, 0, 0], ["Sr", "1g", 0, 0.5, 0.5], ["Au", "1d", 0.5, 0, 0.5], ["Au", "1f", 0.5, 0.5, 0], ["Au", "2q", 0, 0, 0.3381], ["Au", "2r", 0, 0.5, 0.1725], ["Au", "4v", 0.5, 0.2511, 0.2528]], "relaxed_in": "r²SCAN", "starting_structure": "a calculated one from the Alexandria database"}, "values": {"plasma_frequency_eV": 5.37, "rms_fermi_velocity_1e5_m_per_s": 8.06, "resistivity_times_mean_free_path_1e-16_ohm_m2": 14.9, "lowest_plasma_frequency_eV": 4.29, "highest_plasma_frequency_eV": 6.99, "resistivity_times_mean_free_path_along_best_axis_1e-16_ohm_m2": 9.84, "resistivity_times_mean_free_path_along_worst_axis_1e-16_ohm_m2": 20.4}, "ground_state": {"method": "r²SCAN", "program": "dft", "energy_above_hull_meV_per_atom": 0, "magnetic_order": "none"}, "notes_on_the_results": {"notes": ["The plasma frequency is 6.99 eV along a, 4.39 along c and 4.29 along b, with a root mean square of 5.37. On their own k-mesh, these sums have 0.37 states per eV and atom at the Fermi level.", "The resistivity times λ is 9.84 × 10⁻¹⁶ Ω m² along a, 19.5 along c and 20.4 along b, with a harmonic mean of 14.9."]}, "run_times": {"this_property": ["r²SCAN single point with band energies, 22 runs (12 atoms, 180 k-points): from 14 s (bands at 60 k-points) to 40 s (bands at 320 k-points) on 16 vCPUs (AMD EPYC), summing to 12 min.", "BoltzTraP2, band interpolation and Boltzmann transport, 5 runs (12 atoms, 6 bands): from 8 s (60 irreducible k-points) to 45 s (2,338 irreducible k-points) on 4 vCPUs (AMD EPYC), summing to 85 s.", "BoltzTraP2, band interpolation and Boltzmann transport (12 atoms, 6 bands, 6,450 irreducible k-points): 4.9 min on 32 vCPUs (AMD EPYC).", "Together these used 5.9 vCPU-hours."]}}